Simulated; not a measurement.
{"film": "amorphous In–Zn oxide (In:Zn = 1:5)", "defect": "an oxygen vacancy", "method": "Plane-wave PAW DFT in VASP 6.6.1, with the potentials In_d, Ga_d_GW, Zn, O and H, at 450 eV, in a periodic amorphous cell of about 72 metal atoms, made self-consistent at the one k-point (¼, ¼, ¼). Each run begins with a rough one in PBEsol, which in a charged cell gives a BRMIX warning, as it starts from neutral atoms. Every run is a single point at a structure that r²SCAN relaxed in our DFT code, in a cell that a learned potential had quenched. A defect's structure is a minimum from a search about one site. It needn't be the lowest there, nor its charge the stable one. The cell has one defect for about 100 O, and a uniform background cancels any charge. Its O are matched to the perfect film's by the least movement, which also names any vacant site, and a distance from the defect is from the nearest of that site and its H. r²SCAN and LAK are meta-GGAs, and HSE06 is a screened hybrid. A shift is a core electron's binding energy, as XPS sees it, less its element's mean in the perfect cell. An initial-state shift has no hole, and is that of the depth of r²SCAN's 1s level, for the metals too. A shift with the hole comes from the cost in total energy of taking an electron from one atom's O 1s, In 3d, Ga 2p or Zn 2p shell and out of the cell, while the valence electrons relax, without spin, and the atoms and the other core electrons are held. That cost less the 1s level's depth is set against its mean over eight O, or two atoms of that metal, drawn at random from the perfect cell, and the difference is added to the initial-state shift. A defect's cell is aligned with the perfect one on the levels of the half of the atoms that lie furthest from the defect. The atoms described are any hydroxyl's O, the nearest metal to any H on metal and, where electrons are trapped, the nearby metal or pair of metals whose spheres gain most s electrons in r²SCAN. Beside an H, those must also match the metals that hold the electrons in our DFT code. If that leaves no O or no metal, the most changed one is added, which is that within 4 Å whose 1s level the defect moves most, up or down. In, Ga and Zn count as bonded to O within 2.65, 2.35 and 2.5 Å, and to H within 2.45, 2.2 and 2.25, and H to O within 1.3.", "film's_making": "The film is modelled by 6 cubic, periodic and stoichiometric cells of 150 atoms, with no surface and no hydrogen of their own. A learned potential cooled each from a melt, at 30 K/ps from 1,900 to 700 K, at no pressure. Most compositions were cooled more slowly, but those like this one then tend to crystallise. 2 more of this film's cells were dropped for beginning to crystallise. r²SCAN relaxed the cells to zero pressure, though a cube keeps a shear stress of about 1 GPa, and aged them: it put a vacancy (neutral, and +2) or a proton at each O, or a hydride beside each metal atom, relaxed, undid that and relaxed again, and kept any form that was over 0.04 eV lower with no O–O or metal–metal bond. A wider search can still find lower ones. A sputtered or ALD film isn't made so, and its structure may differ.", "known_errors": "An initial-state shift can have the wrong sign beside a defect: in our first 450 or so defects, r²SCAN's hole added 0.4 to 1.0 eV at a hydroxyl, and took 0.3 to 1.0 eV from a metal with trapped electrons, 0.2 ± 0.1 from a hydride's metal and 0.1 ± 0.2 from an O beside a vacancy. Beside a charged defect that was alone, with no free carriers, the shifts would be roughly 0.2 eV higher for each positive charge and lower for each negative one, which can be 100% of them, and that isn't added. The few drawn atoms leave the zero of the shifts with a hole unsure by about 0.04 eV, or 8% of a shift of 0.5 eV. In five defects' cells, a cutoff of 600 eV or four k-points moved r²SCAN's shifts by at most 0.01 eV, or 2% of their mean size. Between gases, such shifts were within about 5% of those of PySCF with all electrons, though each metal had only two or three gases. No larger cell was tried, and no second code has repeated a film.", "lab_check": "Against hydroxyls' measured O 1s shifts in eight crystalline hydroxides and oxyhydroxides, r²SCAN's were 14% (0.16 eV) off on average, mostly too small, which passes our bar of 25%. LAK's and HSE06's were 12% off. In amorphous InGaZnO₄, ZnGa₂O₄ and ZnAl₂O₄, seven separations of O 1s from a metal's line, less the same in that metal's own oxide, were 92% (0.23 eV) off in r²SCAN, which misses that bar, though the sources themselves scatter by 0.1 to 0.3 eV. The shifts of metal–metal bonds in GaSe and InSe had the right sign and were 33% too small, but are too few for a test. No shift at a vacancy or a hydride was checked.", "series": "XPS shifts: oxygen vacancies in amorphous In–Zn oxide (In:Zn = 1:5)", "cell": {"name": "cell 1, site 141", "atoms_with_no_defect": "In12 Zn60 O78", "side_Å": 12.31, "film's_density_g/cm³": 5.92}, "charge": "+2", "metals_about_the_vacant_site_in_the_perfect_film": "In3", "atoms_within_4_Å_of_the_defect_or_described_below,_by_their_numbers_in_this_cell,_xyz_in_Å": "the vacant site: 0.00 0.00 0.00; In 2: -1.75 -0.83 0.89; O 140: -0.09 -0.72 2.05; In 7: 1.80 -1.01 1.06; O 115: -2.05 -0.67 -1.12; O 77: 2.29 0.82 0.16; In 10: 1.18 2.53 0.88; Zn 21: 2.03 1.21 -1.73; Zn 19: -0.84 -0.15 -2.93; O 112: 2.18 -2.08 -0.72; O 91: 1.25 -0.03 -2.93; Zn 25: -2.77 1.31 -1.02; O 110: -2.97 0.91 1.01; O 72: 1.30 1.59 2.74; O 102: 1.47 2.99 -1.11; O 127: -0.72 3.32 1.32; Zn 18: 0.01 0.47 3.62; O 132: -0.71 -2.18 -2.95; In 6: 1.49 -2.24 -2.69; O 96: -2.07 1.36 -3.02; O 123: 1.90 -2.94 1.85", "about_this_form": ["The film doesn't go back once this defect is undone, so its changes include a lasting rearrangement."], "atoms": [{"line": "O 1s of atom 132", "is": "the most changed O within 4 Å", "neighbours_(and_how_many_O_each_metal_has)": "Zn at 1.97 Å (4 O), Zn at 2.03 Å (5 O), In at 2.21 Å (6 O), In at 2.22 Å (6 O)", "from_the_defect_Å": 3.74, "in_the_perfect_film": "Zn at 2.01 Å (4 O), Zn at 2.01 Å (4 O), In at 2.16 Å (5 O), In at 2.27 Å (6 O)", "moved_from_there_Å": 0.32, "initial-state_shift_in_r²SCAN_eV": -0.55, "of_which_the_change_from_the_perfect_film_eV": -0.57, "shift_with_the_hole_eV": {"r²SCAN": -0.67, "LAK": -0.68, "HSE06": -0.68}}, {"line": "In 3d of atom 10", "is": "the most changed metal within 4 Å", "neighbours": "O at 2.06, 2.08, 2.10, 2.16 and 2.18 Å; nearest metal Zn at 2.90 Å", "from_the_defect_Å": 2.93, "in_the_perfect_film": "O at 2.04, 2.09, 2.09, 2.10 and 2.60 Å; nearest metal Zn at 2.92 Å", "moved_from_there_Å": 1.06, "initial-state_shift_in_r²SCAN_eV": -0.5, "of_which_the_change_from_the_perfect_film_eV": -0.62, "shift_with_the_hole_eV": {"r²SCAN": -0.44, "LAK": -0.48, "HSE06": -0.43}}], "other_atoms_within_4_Å": {"columns": "the atom (and its neighbours), its distance from the defect in Å, its initial-state shift in r²SCAN, and the change in that from the perfect film, in eV", "rows": ["In 2 (4 O, was 5 O) 2.13 0.04 -0.09", "O 140 (In2Zn, was InZn3) 2.18 0.20 0.43", "In 7 (5 O) 2.32 -0.39 -0.27", "O 115 (In2Zn2) 2.43 -0.12 -0.02", "O 77 (In2Zn2, was In2Zn3) 2.44 -0.09 -0.08", "Zn 21 (4 O) 2.93 -0.04 -0.25", "Zn 19 (5 O, was 4 O) 3.05 -0.18 -0.37", "O 112 (In2Zn2) 3.10 -0.35 0.06", "O 91 (InZn3) 3.19 0.15 -0.05", "Zn 25 (5 O, was 4 O) 3.23 -0.27 -0.38", "O 110 (InZn3) 3.27 0.20 -0.08", "O 72 (InZn3) 3.42 -0.57 -0.51", "O 102 (InZn3) 3.51 -0.25 -0.40", "O 127 (InZn3) 3.64 -0.18 -0.27", "Zn 18 (4 O) 3.65 0.19 0.23", "In 6 (6 O) 3.80 -0.50 -0.23", "O 96 (InZn3) 3.90 -0.17 -0.35", "O 123 (InZn2) 3.96 -0.72 -0.15"]}, "initial-state_shifts_in_r²SCAN_of_the_cell's_77_O": {"mean_change_from_the_perfect_film_of_the_12_within_4_Å_eV": -0.17, "greatest_eV": {"here": 0.64, "at_the_same_sites_in_the_perfect_film": 1.0}, "number_over_+0.8_eV": {"here": 0, "at_the_same_sites_in_the_perfect_film": 1}}, "rough_addition_to_the_shifts_beside_the_defect_if_it_were_alone,_with_no_background_or_free_carriers,_as_a_point_charge_in_the_film's_calculated_static_permittivity_eV": 0.45, "mean_seconds_for_one_hole_on_16_vCPUs,_with_the_last_two_starting_from_r²SCAN's_orbitals": {"the start in PBEsol": 202, "r²SCAN": 320, "LAK": 378, "HSE06": 2182}, "run_times": ["r²SCAN ground state, with core levels and field gradients, in VASP, 2 runs (149 to 150 atoms): 398 to 479 s each on 16 vCPUs (AMD EPYC, Intel Xeon).", "single points with a core hole in r²SCAN, then LAK, then HSE06, in VASP, 2 runs (149 atoms): 2,788 to 3,379 s each on 16 vCPUs (AMD EPYC).", "LAK ground state, with core levels and field gradients, in VASP (149 atoms): 627 s on 16 vCPUs (AMD EPYC).", "HSE06 ground state, with core levels and field gradients, in VASP (149 atoms): 2,478 s on 16 vCPUs (AMD EPYC)."]}